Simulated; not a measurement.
{"title": "HCl breaking the Si–Si back bond of (*Si)₃Si(OCH₃), on Si(111), with one H on each top Si atom", "sort": "cleavage of a back bond", "process": "chemical etching, by neutral molecules or atoms in a vacuum, with no ions, light or solvent", "equation": "(*Si)₃Si(OCH₃) + HCl(g) → (*Si)₂SiCl(OCH₃) + *SiH", "notation": "A star marks an atom that is bound to the rest of the solid, a dot a dangling bond, and (g) one molecule or atom in the gas.", "surface": "Si(111), with one H on each top Si atom. On the reacting Si atom, OCH₃ took the place of H.", "molecules": ["HCl, hydrogen chloride"], "series": [{"series": "A molecule breaks one of a surface atom's bonds (the proton's relay: none; the surface: Si(111), with one H on each top Si atom; the site: 1; the bond: to *Si (a back bond); the atom's end groups: (OCH₃); the atom's bonds to the solid: 3)", "what_changes": "the etchant", "here": "HCl"}, {"series": "A molecule breaks one of a surface atom's bonds (the etchant: HCl; the proton's relay: none; the surface: Si(111), with one H on each top Si atom; the site: 1; the bond: to *Si (a back bond); the atom's bonds to the solid: 3)", "what_changes": "the atom's end groups", "here": "(OCH₃)"}, {"series": "A molecule breaks one of a surface atom's bonds (the etchant: HCl; the proton's relay: none; the atom's end groups: (OCH₃); the atom's bonds to the solid: 3; the kind of bond: one to the solid)", "what_changes": "the surface and its site", "here": "Si(111), with one H on each top Si atom; site 1; (*Si)₃Si(OCH₃); bond to *Si (a back bond)"}], "method": {"slab": "The slab was cut from the bulk crystal, with 3 bilayers and an H-capped back. The lowest bilayer and its H are held. For this record DFT relaxed all but the 27 held atoms of the slab's 76 (Si₅₄CH₂₀O), in a periodic cell of 11.53 by 11.53 Å at 120° (1.15 nm²) that is 27.5 Å high. The cell's sides and the held atoms' places were set beforehand, with our DFT code, another plane-wave PAW code.", "dft": "Plane-wave PAW DFT in VASP 6.6.1, with a cutoff of 500 eV, a 2×2 mesh of k-points shifted from Γ by 0.5 and 0.5 of a step, Gaussian smearing of 0.01 eV and a dipole correction. Each gas is one molecule in a box, at the same cutoff. The PAW datasets are VASP's C_GW_new, Cl_h, H_GW, O_GW_new and Si, whose projectors are applied in real space on slabs. Structures were converged on r²SCAN+rVV10's own forces, to 0.03 eV/Å unless a doubt says otherwise, by our optimiser, in which a learned potential only chooses the next point. Each energy is then a single point from a fresh start, with its total moment held at a whole number. Where a closed shell on a slab had orbitals that polarise easily, or a narrow gap, a start with opposed moments was tried too, and a triplet if that won, if the gap was narrow or, in r²SCAN+rVV10, if one atom had filled and empty levels close together. A molecule with a small gap was tried at other total moments. Other methods began from r²SCAN+rVV10's moments, and on a slab kept an open shell's total. The lowest state is given, and that search can miss a lower one. The values in HSE06-D3(BJ), rev-vdW-DF2 and RPBE are such single points on r²SCAN+rVV10's structures, and not those methods' own minima or saddles. RPBE has no dispersion term, so can put a state that dispersion binds, as it does a large adsorbed molecule, far too high. Short launches in RPBE start each run, seed its spins, and print the charges of r²SCAN+rVV10's orbitals, which they then hold still. Their energies and forces, of which VASP can warn, aren't used. HSE06's exact exchange is on VASP's coarser grid (PRECFOCK = Fast), which by an estimate puts about 1% of such cases off by 0.02 to 0.05 eV, or over 10% of a small value.", "search": "Paths were searched with the potential PET-MAD (PET-MAD-S 1.6, learned from r²SCAN without spin), with D3(BJ) added. From 3 choices of reacting atoms it relaxed 112 poses with the bonds half made, tried to climb from 16 of them to saddles, and drove the bonds from 10 other starts, and found 16 paths, repeats included. 7 of the lowest paths were then tried in DFT. The record gives one that runs downhill from the gas if there is one, and otherwise the lowest, preferring those without side reactions. Each saddle has a negative curvature in DFT, and was followed down on both sides. A lower path, or another reaction altogether, may exist. Any barrier between the gas and the path's start wasn't searched for in DFT. Beside those counts, a second search from 35 new starts, with another learned potential, offered DFT two further paths. The lowest product was also sought by a second search, from new starts.", "clusters": "A value “on a cluster” is the slab's in HSE06-D3(BJ), plus the named method's less HSE06-D3(BJ)'s on H17ClOSi7, which is cut from each structure around the reacting atoms, with H on its 14 cut bonds. A gas is its own cluster. Those runs are PySCF's, all-electron and scalar-relativistic (X2C), with density fitting and no counterpoise correction. The functionals are in x2c-TZVPPall with added diffuse functions, and the VV10 and rVV10 terms are evaluated on densities that were converged without them. CCSD(T) is on restricted Hartree–Fock orbitals in x2c-TZVPPall, with a frozen core, and without the empty natural orbitals that MP2 and HSE06 hardly fill. MP2 adds those orbitals and the step to x2c-QZVPPall with diffuse functions, without extrapolating. Whatever the cluster leaves out, such as most of a molecule's binding by dispersion, stays the hybrid's. As a test of the cut, the change from r²SCAN+rVV10 to HSE06-D3(BJ) in the barrier differs by 0.01 eV between cluster and slab, or 1% of that value. In six steps of deposition, ωB97M-V's values on a cluster lay a mean 0.07 eV (6%) from its values on the whole slab in our DFT code, mostly binding more, and 0.19 eV (25%) for one adsorption.", "zero_point_terms": "They are harmonic, from the vibrations of 12 atoms at and around the reacting bonds, with all the others held. DFT's are from central differences of 0.03 Å, which soften the turning of an X–H, so that a free H₂'s or HF's reads up to about 200i cm⁻¹. "}, "known_errors": ["Where 17 saddles from the same search were set against experiments, mostly for small molecules on silicon and metals, r²SCAN+rVV10's energy from the gas was off by 0.38 eV on average (70% of their mean size), and too low in 16. Against seven measured activation energies of eliminations from silanes, halodisilanes and germanes in the gas, r²SCAN+rVV10 with zero-point terms was off by 0.18 eV on average (8%), and missed our mark on the changes between like reactions (0.28 eV off, or about 100% of their mean size). On those molecules ωB97M-V (7%) and CCSD(T) (5%) met our marks. The highest step of one atom's removal didn't predict the measured activation energies of eight whole etches of Si and SiO₂, and missed our mark. Three of those, all by halogens or their atoms, had a stage for which no path to a stable product was found, and the other five were off by 0.8 eV on average (about 80%). These checks, and any counts of repeated searches, are from calculations in our DFT code, another code. The quickest 26 of 28 steps that were searched afresh in both codes had the same sort of outcome, though in one a search found only a part of the path. Their r²SCAN+rVV10 barriers and other energies differed by a mean 0.018 eV (under 2%), and by at most 0.05 eV but for two reaction energies (0.13 and 0.28 eV), whose searches probably found different products. The other 2 weren't compared.", "In a random 44 steps with a whole barrier, a harder search from another seed moved that by a mean 0.04 eV (3%), and lowered no highest saddle by over 0.05 eV, but in two it found only a barrier 0.3 or 0.5 eV (5 or 48%) higher. Of eight with a partial or stray path, it lowered one by 1.05 eV (75% of those barriers' mean). Of 11 with no barrier, it gave a saddle in one. ", "Energies are electronic ones, extrapolated to no smearing, with no zero-point, thermal or entropy terms and no spin–orbit coupling. They hold for this slab and coverage, and the slab's size wasn't varied for this case."], "reacting_bonds": {"mechanism_searched": "The reacting Si atom gains Cl, and the Si atom from which it parts gains H.", "site_and_mechanism": "directly", "bonds_to_form": ["Si46–Cl77", "Si45–H78"], "bonds_to_break": ["Cl77–H78", "Si46–Si45"]}, "outcome": "One saddle was found on the path.", "values": [{"quantity": "barrier", "definition": "The energy of the saddle less that of the path's start.", "eV": {"r²SCAN+rVV10": 1.79, "CCSD(T) on a cluster": 2.09, "HSE06-D3(BJ)": 1.94, "rev-vdW-DF2": 1.68, "RPBE": 2.01, "ωB97M-V on a cluster": 2.0}, "agreement": "The slab's 3 methods with dispersion span 0.26 eV, or 15% of r²SCAN+rVV10's value.", "zero_point_term_to_add_eV": {"r²SCAN+rVV10": -0.08}}, {"quantity": "saddle's energy from the gas", "definition": "The energy of the saddle less that of the reactants apart. It's negative where the saddle lies below the gas's level.", "eV": {"r²SCAN+rVV10": 1.44, "CCSD(T) on a cluster": 1.8, "HSE06-D3(BJ)": 1.57, "rev-vdW-DF2": 1.33, "RPBE": 1.97, "ωB97M-V on a cluster": 1.7}, "agreement": "The slab's 3 methods with dispersion agree on the sign, and span 0.24 eV, or 17% of r²SCAN+rVV10's value. RPBE, without dispersion, has the same sign as r²SCAN+rVV10.", "zero_point_term_to_add_eV": {"r²SCAN+rVV10": -0.03}}, {"quantity": "reverse barrier", "definition": "The energy of the saddle less that of the path's end.", "eV": {"r²SCAN+rVV10": 1.58, "CCSD(T) on a cluster": 1.86, "HSE06-D3(BJ)": 1.65, "rev-vdW-DF2": 1.45, "RPBE": 1.45, "ωB97M-V on a cluster": 1.9}, "agreement": "The slab's 3 methods with dispersion span 0.20 eV, or 13% of r²SCAN+rVV10's value.", "zero_point_term_to_add_eV": {"r²SCAN+rVV10": -0.09}}, {"quantity": "adsorption energy", "definition": "The energy of the path's start less that of the reactants apart. It's negative where the gas binds, before it reacts. Only places near the reacting sites were searched.", "eV": {"r²SCAN+rVV10": -0.35, "CCSD(T) on a cluster": -0.29, "HSE06-D3(BJ)": -0.37, "rev-vdW-DF2": -0.35, "RPBE": -0.04, "ωB97M-V on a cluster": -0.3}, "agreement": "The slab's 3 methods with dispersion agree on the sign, and span 0.02 eV, or 6% of r²SCAN+rVV10's value. RPBE, without dispersion, has the same sign as r²SCAN+rVV10.", "zero_point_term_to_add_eV": {"r²SCAN+rVV10": 0.05}}, {"quantity": "reaction energy", "definition": "The energy of the path's end less that of the reactants apart. It's negative where the step releases energy. The product is the minimum in which this path ends, and may not be the lowest.", "eV": {"r²SCAN+rVV10": -0.14, "CCSD(T) on a cluster": -0.06, "HSE06-D3(BJ)": -0.08, "rev-vdW-DF2": -0.12, "RPBE": 0.51, "ωB97M-V on a cluster": -0.2}, "agreement": "The slab's 3 methods with dispersion agree on the sign, and span 0.06 eV, or 43% of r²SCAN+rVV10's value. RPBE, without dispersion, has the opposite sign to r²SCAN+rVV10.", "zero_point_term_to_add_eV": {"r²SCAN+rVV10": 0.06}}], "rate_constants": {"about": "log₁₀ of rates in s⁻¹ over one saddle at one site, by harmonic transition-state theory. Each takes its method's energies, and r²SCAN+rVV10's quantum vibrations of the atoms that the zero-point terms cover, with those under 50 cm⁻¹ raised to that. The spread is that of the methods with dispersion. It isn't the whole error, since tunnelling, other paths, anharmonic motion and the other atoms' entropy are left out. None is given where a barrier is too low for the theory, or from a molecule that the method binds by under 3kT. They haven't been checked against measurements, and aren't rates of growth or etching.", "tables": [{"of": "From the gas over the saddle. It's for a free site and an ideal gas at 1 Torr, and holds while adsorbed molecules mostly desorb again. None is given where they would mostly fill the site.", "rates": [{"celsius": 25, "log10_per_second": {"r²SCAN+rVV10": -21.1, "CCSD(T) on a cluster": -27.1, "HSE06-D3(BJ)": -23.3, "rev-vdW-DF2": -19.2, "RPBE": -30.0, "ωB97M-V on a cluster": -25.4}, "spread_in_decades": 7.9}, {"celsius": 250, "log10_per_second": {"r²SCAN+rVV10": -10.8, "CCSD(T) on a cluster": -14.2, "HSE06-D3(BJ)": -12.1, "rev-vdW-DF2": -9.7, "RPBE": -15.9, "ωB97M-V on a cluster": -13.2}, "spread_in_decades": 4.5}, {"celsius": 600, "log10_per_second": {"r²SCAN+rVV10": -5.2, "CCSD(T) on a cluster": -7.2, "HSE06-D3(BJ)": -6.0, "rev-vdW-DF2": -4.5, "RPBE": -8.2, "ωB97M-V on a cluster": -6.7}, "spread_in_decades": 2.7}]}, {"of": "From the path's start over the saddle. The molecule can desorb instead, so this doesn't rank gases by how readily they react.", "rates": [{"celsius": 25, "log10_per_second": {"r²SCAN+rVV10": -16.7, "CCSD(T) on a cluster": -21.7, "HSE06-D3(BJ)": -19.2, "rev-vdW-DF2": -14.7, "RPBE": null, "ωB97M-V on a cluster": -20.2}, "spread_in_decades": 7.0}, {"celsius": 250, "log10_per_second": {"r²SCAN+rVV10": -4.2, "CCSD(T) on a cluster": -7.0, "HSE06-D3(BJ)": -5.6, "rev-vdW-DF2": -3.1, "RPBE": null, "ωB97M-V on a cluster": -6.2}, "spread_in_decades": 3.9}, {"celsius": 600, "log10_per_second": {"r²SCAN+rVV10": 2.5, "CCSD(T) on a cluster": 0.8, "HSE06-D3(BJ)": 1.6, "rev-vdW-DF2": 3.2, "RPBE": null, "ωB97M-V on a cluster": 1.3}, "spread_in_decades": 2.4}]}, {"of": "Backwards from the path's end over the saddle.", "rates": [{"celsius": 25, "log10_per_second": {"r²SCAN+rVV10": -12.3, "CCSD(T) on a cluster": -17.0, "HSE06-D3(BJ)": -13.6, "rev-vdW-DF2": -10.1, "RPBE": -10.2, "ωB97M-V on a cluster": -17.7}, "spread_in_decades": 7.6}, {"celsius": 250, "log10_per_second": {"r²SCAN+rVV10": -1.3, "CCSD(T) on a cluster": -4.0, "HSE06-D3(BJ)": -2.0, "rev-vdW-DF2": 0.0, "RPBE": -0.1, "ωB97M-V on a cluster": -4.4}, "spread_in_decades": 4.4}, {"celsius": 600, "log10_per_second": {"r²SCAN+rVV10": 4.6, "CCSD(T) on a cluster": 3.0, "HSE06-D3(BJ)": 4.2, "rev-vdW-DF2": 5.4, "RPBE": 5.3, "ωB97M-V on a cluster": 2.8}, "spread_in_decades": 2.6}]}]}, "notes": ["A separate search over sites and conformers found no product of this equation alone that lies more than 0.05 eV below this path's."], "states": {"about": "All of these are r²SCAN+rVV10's, unless a key names another method. An atom's number is its place in the cell, and a bonded neighbour is any atom within about 1.3 times the sum of the covalent radii, which at a saddle can be a mere contact. Energies count from the surface before the step, with any arriving gas far away. An imaginary wavenumber is from DFT's curvature along a direction that the optimiser's model gave, so its size is roughly a lower limit. Stiff vibrations are the harmonic ones above 1300 cm⁻¹, of the atoms around the reacting bonds alone. A slab's gap and edges are those of the whole thin slab at its k-points, surface states and underside included, so they aren't the material's own. Those points omit Γ, so they can overstate even the slab's gap, and serve only to compare states. Where a molecule has no bound empty level, its LUMO is a state of its box. The dipole is the whole cell's, and is positive where its positive end is on top. Bader's charges are left out where their basins were doubtful, and on a slab with covalent bonds between like atoms, where their signs can mislead. Hirshfeld's are on another scale, and are usually several times smaller. ", "in_order": [{"state": "the surface before the step", "is": "a minimum", "lengths_Å": {"Si46–Si45": 2.34}, "stiff_vibrations_per_cm": [2148, 2151], "bonded_neighbours_Å": {"Si45": "Si46 2.34, Si30 2.34, Si54 2.34, Si48 2.34", "Si46": "O72 1.66, Si45 2.34, Si37 2.36, Si43 2.36"}, "hirshfeld_charges_e": {"Si45": 0.0, "Si46": 0.16}, "gap_eV": {"r²SCAN+rVV10": 1.42, "HSE06-D3(BJ)": 1.84}, "band_edges_from_the_vacuum_eV": {"r²SCAN+rVV10": {"highest_filled": -4.88, "lowest_empty": -3.46}, "HSE06-D3(BJ)": {"highest_filled": -5.12, "lowest_empty": -3.28}}, "dipole_e_Å": 0.11}, {"state": "the arriving gas", "is": "a molecule of HCl", "lengths_Å": {"Cl77–H78": 1.28}, "stiff_vibrations_per_cm": [2979], "bonded_neighbours_Å": {"Cl77": "H78 1.28", "H78": "Cl77 1.28"}, "hirshfeld_charges_e": {"Cl77": -0.11, "H78": 0.11}, "homo_lumo_gap_eV": {"r²SCAN+rVV10": 7.79, "HSE06-D3(BJ)": 8.3}}, {"state": "the path's start", "is": "a minimum", "energy_eV": -0.35, "lengths_Å": {"Si46–Cl77": 4.41, "Si45–H78": 3.55, "Cl77–H78": 1.31, "Si46–Si45": 2.34}, "stiff_vibrations_per_cm": [2165, 2170, 2464], "bonded_neighbours_Å": {"Si45": "Si46 2.34, Si54 2.35, Si48 2.35, Si30 2.35", "Si46": "O72 1.68, Si45 2.34, Si37 2.36, Si43 2.36", "Cl77": "H78 1.31", "H78": "Cl77 1.31"}, "hirshfeld_charges_e": {"Si45": 0.0, "Si46": 0.16, "Cl77": -0.14, "H78": 0.07}, "gap_eV": {"r²SCAN+rVV10": 1.42, "HSE06-D3(BJ)": 1.84}, "dipole_e_Å": -0.19}, {"state": "the saddle", "is": "a saddle", "energy_eV": 1.44, "lengths_Å": {"Si46–Cl77": 2.88, "Si45–H78": 1.72, "Cl77–H78": 1.84, "Si46–Si45": 2.77}, "angles_deg": {"H78–Cl77–Si46": 35, "Si45–Si46–Cl77": 74, "Cl77–H78–Si45": 146, "Si46–Si45–H78": 37}, "imaginary_wavenumber_per_cm": 525, "stiff_vibrations_per_cm": [1343, 2161, 2211], "bonded_neighbours_Å": {"Si45": "H78 1.72, Si54 2.34, Si48 2.36, Si30 2.40, Si46 2.77", "Si46": "O72 1.63, H78 1.73, Si43 2.34, Si37 2.35, Si45 2.77", "Cl77": "none", "H78": "Si45 1.72, Si46 1.73"}, "hirshfeld_charges_e": {"Si45": 0.07, "Si46": 0.22, "Cl77": -0.19, "H78": -0.04}, "gap_eV": {"r²SCAN+rVV10": 1.45, "HSE06-D3(BJ)": 1.88}, "dipole_e_Å": -0.19}, {"state": "the path's end", "is": "a minimum", "energy_eV": -0.14, "lengths_Å": {"Si46–Cl77": 2.1, "Si45–H78": 1.5, "Cl77–H78": 2.71, "Si46–Si45": 3.41}, "stiff_vibrations_per_cm": [2095, 2164, 2166], "bonded_neighbours_Å": {"Si45": "H78 1.50, Si30 2.31, Si48 2.33, Si54 2.33", "Si46": "O72 1.65, Cl77 2.10, Si43 2.37, Si37 2.37", "Cl77": "Si46 2.10", "H78": "Si45 1.50"}, "hirshfeld_charges_e": {"Si45": 0.05, "Si46": 0.24, "Cl77": -0.07, "H78": -0.1}, "gap_eV": {"r²SCAN+rVV10": 1.48, "HSE06-D3(BJ)": 1.91}, "dipole_e_Å": 0.1}]}, "structures": {"about": "Positions in Å of the reacting groups and the atoms that hold them, with the vacuum along +z. The minima and saddles are r²SCAN+rVV10's. The slab is periodic in its plane, so two bonded atoms may be printed a cell apart.", "the path's start": "Si30 3.84 2.22 11.41; Si37 5.77 5.55 13.78; Si43 1.93 5.54 13.78; Si45 3.84 2.19 13.75; Si46 3.85 4.40 14.53; Si48 5.77 1.10 14.53; Si54 1.92 1.10 14.52; O72 3.85 4.25 16.20; Cl77 3.76 2.00 18.23; H78 3.78 2.86 17.23", "the saddle": "Si30 3.86 2.27 11.47; Si37 5.82 5.56 13.83; Si43 1.89 5.50 13.68; Si45 3.87 2.13 13.86; Si46 3.83 4.74 14.75; Si48 5.81 0.97 14.55; Si54 1.89 1.10 14.57; O72 3.27 5.34 16.17; Cl77 5.41 3.28 16.67; H78 4.39 3.15 15.14", "the path's end": "Si30 3.84 2.15 11.31; Si37 5.79 5.62 13.87; Si43 1.91 5.63 13.87; Si45 3.85 2.14 13.62; Si46 3.84 5.18 15.16; Si48 5.77 1.15 14.49; Si54 1.93 1.15 14.49; O72 3.76 6.44 16.22; Cl77 3.88 3.58 16.51; H78 3.85 3.62 13.79"}, "run_times": ["relaxations with the learned potential PET-MAD and D3(BJ) (76 atoms): 61 s on 8 vCPUs (AMD EPYC).", "search for the step's paths with the learned potential PET-MAD and D3(BJ) (78 atoms): 1,703 s on 16 vCPUs (AMD EPYC).", "starts for a second search with the learned potential PET-MAD and D3(BJ) (78 atoms): 144 s on 8 vCPUs (Intel Xeon).", "searches for saddles and their ends with a learned potential, and not DFT (78 atoms): 78 s on one shared H100.", "single points on a second search's paths with the learned potential PET-MAD and D3(BJ) (78 atoms): 45 s on 4 vCPUs (Intel Xeon).", "search for the lowest product with the learned potential PET-MAD and D3(BJ) (78 atoms): 189 s on 16 vCPUs (AMD EPYC).", "first guesses at the step's saddles with the learned potential PET-MAD and D3(BJ) (78 atoms): 329 s on 16 vCPUs (AMD EPYC).", "relaxations with a learned potential, and not DFT (78 atoms): 45 s on one shared H100.", "checks of the proposed structures with the learned potential PET-MAD and D3(BJ) (78 atoms): 21 s on 8 vCPUs (AMD EPYC).", "single points of a molecule or a capped cluster in HSE06-D3(BJ), ωB97M-V, r²SCAN+rVV10, in a triple-zeta basis, in PySCF, 5 runs (2 to 26 atoms): 6 to 410 s each on 8 vCPUs (AMD EPYC, Intel Xeon).", "CCSD(T) of a molecule or a capped cluster in a triple-zeta basis, with MP2 in a quadruple-zeta one, in PySCF, 4 runs (24 to 26 atoms): 724 to 1,622 s each on 16 vCPUs (AMD EPYC).", "CCSD(T) of a molecule or a capped cluster in a triple-zeta basis, with MP2 in a quadruple-zeta one, in PySCF (2 atoms): 8 s on 8 vCPUs (AMD EPYC)."]}